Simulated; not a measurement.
{"formula": "Ti2NbPd", "space_group": "P4/mmm", "property": "electric field gradients and quadrupole couplings", "method": {"name": "r²SCAN", "program": "our DFT code", "known_error": "In our tests on 74 crystals, 83 quadrupole couplings of various elements lay typically 10% from the measured ones, and within 25% four times in five, though small ones can be far off."}, "notes": ["The gradients are for atoms at rest. Vzz is the tensor's principal value of largest size. A coupling is the size of eQVzz/h, for the isotope's tabulated quadrupole moment Q (Stone, IAEA, INDC(NDS)-0833, 2021).", "The gradient at Pd is what is left of large parts that cancel. In our repeats of gradients over 0.3 × 10²¹ V/m² that passed our other checks, our DFT code's and VASP's sizes differed by over a quarter at 3 of 36 sites of Pd and 12 of 55 of Pt."], "caution": "Some of these results are doubtful; see the notes after them.", "structure": {"cell": {"a": 3.19, "c": 6.442}, "sites": [["Ti", "2g", 0, 0, 0.2513], ["Nb", "1c", 0.5, 0.5, 0], ["Pd", "1d", 0.5, 0.5, 0.5]], "relaxed_in": "r²SCAN", "starting_structure": "a calculated one from the Alexandria database"}, "values": {"sites": {"Ti": {"Vzz_1e21_V_per_m2": 1.5, "asymmetry": 0.0, "isotope": "49Ti", "quadrupole_coupling_size_MHz": 8.97, "highest_NQR_line_MHz": 1.92}, "Nb": {"Vzz_1e21_V_per_m2": 8.43, "asymmetry": 0.0, "Vzz_axis": "along c", "isotope": "93Nb", "quadrupole_coupling_size_MHz": 65.2, "highest_NQR_line_MHz": 10.9}, "Pd": {"Vzz_1e21_V_per_m2": -9.54, "asymmetry": 0.0, "isotope": "105Pd", "quadrupole_coupling_size_MHz": 152, "highest_NQR_line_MHz": 45.7}}}, "ground_state": {"method": "r²SCAN", "program": "our DFT code", "energy_above_hull_meV_per_atom": 16, "magnetic_order": "none"}, "notes_on_the_results": {"notes": ["By Löwdin's projections, Nb's d orbitals hold 4.60 electrons, and dxy + dx²−y² − (dxz + dyz)/2 − dz² is 0.00, with z along the axis of Vzz. These counts move charge from anions to cations, so they compare only between sites with like neighbours, and to about 0.03 electron. A positive imbalance makes Vzz more positive, but uneven p orbitals, which aren't counted, often outweigh it.", "At Ti and Pd, a coarser mesh of k-points may change the gradient by up to a quarter, or by 0.04 × 10²¹ V/m² where it is small."]}, "run_times": {"this_property": ["Our DFT code, r²SCAN single point with electric field gradients (4 atoms, 15,000 k-points): 14 s on 16 vCPUs (AMD EPYC).", "Our DFT code, r²SCAN single point with electric field gradients (4 atoms, 5,832 k-points): 23 s on 4 vCPUs (Intel Xeon).", "Our DFT code, r²SCAN single point (4 atoms, 3,150 k-points): 21 s on 4 vCPUs (AMD EPYC).", "Together these used 6.7 vCPU-minutes."]}}